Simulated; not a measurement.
{"material": "WB₂ on GaN(10-10)", "family": "contacts to nitride semiconductors", "design": {"semiconductor": "GaN", "face": "(10-10)", "contact": "WB2"}, "name": "WB₂ on GaN(10-10)", "semiconductor": "GaN", "semiconductor_face": "(10-10)", "contact": "WB2", "contact_structure": "relaxed from COD 1510852", "contact_space_group": "P6_3/mmc", "spin": "none, so any magnetic order is left out", "terminating_element": null, "segregated_element": null, "method": "Periodic cells of alternating semiconductor and contact, each with two interfaces and its own orientation of the contact, which takes the strain. The learned potential PET-MAD chose each cell's endings and arrangement. Our DFT code then relaxed all but the semiconductor's middle in r²SCAN (PAW, 480 eV). A barrier joins r²SCAN's Fermi level to the bulk's HSE06 band edges through the electrostatic potential in that middle, with spin–orbit coupling in the valence edge. It and the interface energy are means of the cell's two interfaces. The interface energy is against the bulk semiconductor and the strained contact, whose strain energy is the learned potential's, at the chemical potentials given, which are in the middle of any range that is left free, and against the pure element for any added atoms. That with no reservoir has each cell at the potentials that favour it least, of those that the two crystals allow. A relaxation has settled once its forces are under 0.12 eV/Å and the next step promises under 0.03 eV, or once they are under 0.35 eV/Å and two steps have gained under 0.03 eV.", "check_against_measurements": {"summary": "This method failed its comparison with measurements on such contacts. Against published electron barriers of 13 contacts on GaN and AlN, it was 1.16 eV off (root mean square), though studies of n-type and p-type layers differ by more than that among themselves. Within one study, the difference between two contacts was 1.00 eV off, which is worse than the 0.42 eV of predicting none. AlGaN₂, BN, most compounds and interface energies are unchecked. That comparison came before the search was made to favour stoichiometric faces, and a rerun of most of its cases was still worse than predicting none. The calculated gaps of GaN and AlN are 3.15 and 5.61 eV, against a measured 3.43 (Liu et al., MRS Proceedings) and 6.02 (Physical Review B 82, 075208, 2010). So these values are this method's, and aren't known to be a real contact's.", "properties": {}}, "notes": ["with one cell, the barrier is that of the arrangement found, and another search could give a different one", "every interface is clean and at 0 K; the search lets the outer 3 to 4 Å of each crystal mix, which for a reactive metal can take up most or all of the contact, as that may be only 11 Å thick", "the search is short and can miss the lowest arrangement, and the barriers have no image lowering or band bending", "the k-mesh is shifted to leave out the zone's centre, so states at a band's very edge aren't sampled; a negative barrier means that the Fermi level lies in the band, and its size is rough", "VASP supplied the band edges' small steps from the k-mesh to the true extrema, and the spin–orbit shift", "in choosing the cells, any more or less N than a stoichiometric face has was priced at whichever end of the semiconductor's range of chemical potentials favours it least"], "electron_barrier_eV": 0.57, "hole_barrier_eV": 2.58, "hse06_band_gap_eV": 3.15, "interface_energy_J_per_m2": 1.95, "interface_energy_with_no_reservoir_J_per_m2": 2.44, "values_are": "means over the cells", "cells_without_a_result": 0, "barrier_standard_error_eV": 0.27, "barrier_standard_error_is": "from the 0.27 eV by which such a contact's cells usually scatter", "chemical_potentials_against_the_elements_eV": {"Ga": -0.65, "N": -0.65, "W": -0.5, "B": -0.25}, "cells": [{"contact_face": "(0001)", "contact_strains_percent": [5.9, -0.4], "area_angstrom2": 33.1, "formula": "B40Ga32N32W16", "electron_barrier_eV": 0.57, "hole_barrier_eV": 2.58, "interface_energy_J_per_m2": 1.95, "k_mesh": [6, 6, 1], "largest_force_eV_per_angstrom": 0.092, "relaxation_settled": true, "thickest_mixed_layer_angstrom": 0.0, "contact_atoms": 56, "contact_atoms_over_3.6_angstrom_from_the_semiconductors": 40, "structure_from_the_learned_potential": {"lattice_angstrom": [[3.188, 5.194, 0.0], [-3.188, 5.194, 0.0], [-1.611, 2.25, 37.95]], "species": ["B", "B", "B", "B", "W", "W", "W", "W", "B", "B", "B", "B", "B", "B", "B", "B", "N", "N", "Ga", "Ga", "Ga", "Ga", "N", "N", "N", "N", "Ga", "Ga", "N", "N", "Ga", "Ga", "Ga", "N", "Ga", "N", "Ga", "N", "Ga", "N", "Ga", "N", "Ga", "N", "Ga", "N", "Ga", "N", "Ga", "N", "Ga", "N", "Ga", "N", "Ga", "N", "Ga", "N", "Ga", "N", "Ga", "N", "Ga", "N", "Ga", "Ga", "N", "N", "Ga", "Ga", "N", "N", "N", "N", "Ga", "Ga", "Ga", "Ga", "N", "N", "B", "B", "B", "B", "B", "B", "B", "B", "W", "W", "W", "W", "B", "B", "B", "B", "B", "B", "B", "B", "W", "W", "W", "W", "B", "B", "B", "B", "B", "B", "B", "B", "W", "W", "W", "W", "B", "B", "B", "B"], "cartesian_positions_angstrom": [[0.008, 0.2, -15.204], [0.008, 5.394, -15.204], [1.603, 2.78, -15.169], [-1.585, 2.78, -15.169], [-1.586, 4.544, -13.664], [1.602, 4.544, -13.664], [0.008, 1.956, -13.563], [0.008, 7.15, -13.563], [0.007, 3.725, -12.275], [0.008, 8.919, -12.275], [0.007, 0.203, -12.117], [0.007, 5.397, -12.117], [-1.586, 6.239, -12.056], [1.603, 6.239, -12.056], [-1.589, 2.871, -11.743], [1.6, 2.871, -11.743], [-1.594, 3.227, -10.237], [1.594, 3.227, -10.237], [1.59, 5.22, -10.08], [-1.598, 5.22, -10.08], [-0.0, 2.58, -9.239], [-0.0, 7.774, -9.239], [-0.003, 5.825, -9.134], [-0.003, 0.631, -9.134], [-0.0, 3.228, -7.401], [-0.0, 8.422, -7.401], [-0.001, 5.185, -7.31], [-0.001, 10.379, -7.31], [1.593, 5.829, -6.419], [-1.595, 5.829, -6.419], [-1.594, 7.782, -6.45], [1.594, 7.782, -6.45], [1.594, 5.193, -4.581], [1.594, 3.237, -4.615], [-1.594, 5.193, -4.581], [-1.594, 3.237, -4.615], [0.0, 2.599, -3.682], [0.0, 0.642, -3.682], [0.0, 7.792, -3.682], [0.0, 5.836, -3.682], [0.0, 0.002, -1.841], [0.0, 8.433, -1.841], [0.0, 5.196, -1.841], [0.0, 3.239, -1.841], [1.594, 2.599, -0.92], [-1.594, 5.836, -0.92], [-1.594, 2.599, -0.92], [1.594, 5.836, -0.92], [-1.594, 5.196, 0.92], [-1.594, 3.239, 0.92], [1.594, 5.196, 0.92], [1.594, 3.239, 0.92], [0.0, 7.792, 1.841], [0.0, 5.836, 1.841], [0.0, 2.599, 1.841], [0.0, 0.642, 1.841], [0.0, 5.196, 3.682], [0.0, 3.239, 3.682], [0.0, 0.002, 3.682], [0.0, 8.433, 3.682], [-1.594, 2.597, 4.579], [1.594, 5.835, 4.614], [1.595, 2.597, 4.579], [-1.595, 5.835, 4.614], [1.594, 5.195, 6.45], [-1.594, 5.195, 6.45], [1.594, 3.241, 6.42], [-1.594, 3.241, 6.42], [0.001, 2.594, 7.301], [0.001, 7.787, 7.301], [-0.0, 0.64, 7.4], [-0.0, 5.834, 7.4], [0.0, 3.245, 9.138], [0.0, 8.439, 9.138], [0.0, 10.382, 9.248], [0.0, 5.188, 9.248], [1.595, 7.818, 10.027], [-1.594, 7.818, 10.027], [-1.594, 5.839, 10.181], [1.594, 5.839, 10.181], [-1.595, 5.844, 11.741], [1.593, 5.844, 11.741], [1.595, 7.72, 12.16], [-1.593, 7.72, 12.16], [0.001, 3.344, 12.188], [0.001, 8.538, 12.188], [-0.0, 10.22, 12.244], [-0.0, 5.026, 12.244], [-0.001, 1.563, 13.626], [-0.001, 6.757, 13.626], [1.595, 4.229, 13.698], [-1.594, 4.229, 13.698], [-1.596, 7.625, 15.209], [1.592, 7.625, 15.209], [-0.002, 10.241, 15.242], [-0.002, 5.047, 15.242], [-0.002, 1.59, 15.862], [-1.597, 4.185, 15.894], [1.591, 4.185, 15.894], [-0.002, 6.784, 15.862], [-0.003, 10.234, 17.453], [1.591, 7.632, 17.443], [-1.597, 7.632, 17.443], [-0.003, 5.04, 17.453], [-0.004, 1.567, 18.998], [-1.598, 4.164, 18.998], [1.59, 4.164, 18.998], [-0.004, 6.761, 18.998], [1.59, 5.898, 19.0], [-0.004, 8.495, 18.995], [-0.004, 3.301, 18.995], [-1.598, 5.898, 19.0], [-0.007, 10.229, 20.555], [1.587, 7.639, 20.546], [-1.601, 7.639, 20.546], [-0.007, 5.035, 20.555], [-0.008, 1.587, 22.101], [-1.602, 4.192, 22.135], [1.587, 4.192, 22.135], [-0.008, 6.781, 22.101]]}, "structure_relaxed_in_r2scan": {"lattice_angstrom": [[3.188, 5.194, 0.0], [-3.188, 5.194, 0.0], [-1.6, 2.3, 37.951]], "species": ["B", "B", "B", "B", "W", "W", "W", "W", "B", "B", "B", "B", "B", "B", "B", "B", "N", "N", "Ga", "Ga", "Ga", "Ga", "N", "N", "N", "N", "Ga", "Ga", "N", "N", "Ga", "Ga", "Ga", "N", "Ga", "N", "Ga", "N", "Ga", "N", "Ga", "N", "Ga", "N", "Ga", "N", "Ga", "N", "Ga", "N", "Ga", "N", "Ga", "N", "Ga", "N", "Ga", "N", "Ga", "N", "Ga", "N", "Ga", "N", "Ga", "Ga", "N", "N", "Ga", "Ga", "N", "N", "N", "N", "Ga", "Ga", "Ga", "Ga", "N", "N", "B", "B", "B", "B", "B", "B", "B", "B", "W", "W", "W", "W", "B", "B", "B", "B", "B", "B", "B", "B", "W", "W", "W", "W", "B", "B", "B", "B", "B", "B", "B", "B", "W", "W", "W", "W", "B", "B", "B", "B"], "cartesian_positions_angstrom": [[0.003, 0.17, -15.194], [0.003, 5.364, -15.194], [1.597, 2.749, -15.166], [-1.591, 2.749, -15.166], [-1.591, 4.494, -13.654], [1.597, 4.494, -13.654], [0.003, 1.93, -13.578], [0.003, 7.124, -13.578], [0.003, 3.708, -12.298], [0.003, 8.902, -12.298], [0.003, 0.189, -12.119], [0.003, 5.383, -12.119], [-1.591, 6.227, -12.06], [1.597, 6.227, -12.06], [-1.592, 2.855, -11.754], [1.597, 2.855, -11.754], [-1.592, 3.24, -10.225], [1.596, 3.24, -10.225], [1.596, 5.25, -10.108], [-1.593, 5.25, -10.108], [0.002, 2.598, -9.242], [0.002, 7.792, -9.242], [0.002, 5.848, -9.129], [0.002, 0.655, -9.129], [0.001, 3.245, -7.396], [0.001, 8.439, -7.396], [0.001, 5.202, -7.321], [0.001, 10.396, -7.321], [1.595, 5.839, -6.414], [-1.593, 5.839, -6.414], [-1.593, 7.792, -6.455], [1.595, 7.792, -6.455], [1.594, 5.195, -4.587], [1.594, 3.239, -4.612], [-1.594, 5.195, -4.587], [-1.594, 3.239, -4.612], [0.0, 2.599, -3.682], [0.0, 0.642, -3.682], [0.0, 7.792, -3.682], [0.0, 5.836, -3.682], [0.0, 0.002, -1.841], [0.0, 8.433, -1.841], [0.0, 5.196, -1.841], [0.0, 3.239, -1.841], [1.594, 2.599, -0.92], [-1.594, 5.836, -0.92], [-1.594, 2.599, -0.92], [1.594, 5.836, -0.92], [-1.594, 5.196, 0.92], [-1.594, 3.239, 0.92], [1.594, 5.196, 0.92], [1.594, 3.239, 0.92], [0.0, 7.792, 1.841], [0.0, 5.836, 1.841], [0.0, 2.599, 1.841], [0.0, 0.642, 1.841], [0.0, 5.196, 3.682], [0.0, 3.239, 3.682], [0.0, 0.002, 3.682], [0.0, 8.433, 3.682], [-1.594, 2.594, 4.587], [1.594, 5.832, 4.611], [1.594, 2.594, 4.587], [-1.594, 5.832, 4.611], [1.594, 5.185, 6.453], [-1.595, 5.185, 6.453], [1.594, 3.232, 6.418], [-1.595, 3.232, 6.418], [-0.0, 2.586, 7.32], [-0.0, 7.78, 7.32], [-0.0, 0.631, 7.391], [-0.0, 5.825, 7.391], [-0.001, 3.238, 9.135], [-0.001, 8.432, 9.135], [-0.001, 10.373, 9.243], [-0.001, 5.179, 9.243], [1.593, 7.823, 10.069], [-1.595, 7.823, 10.069], [-1.595, 5.821, 10.173], [1.593, 5.821, 10.173], [-1.596, 5.856, 11.744], [1.593, 5.856, 11.744], [1.592, 7.714, 12.162], [-1.596, 7.714, 12.162], [-0.002, 3.339, 12.196], [-0.002, 8.533, 12.196], [-0.002, 10.219, 12.267], [-0.002, 5.025, 12.267], [-0.002, 1.556, 13.636], [-0.002, 6.75, 13.636], [1.592, 4.256, 13.684], [-1.596, 4.256, 13.684], [-1.596, 7.643, 15.209], [1.592, 7.643, 15.209], [-0.002, 10.253, 15.244], [-0.002, 5.059, 15.244], [-0.002, 1.606, 15.845], [-1.596, 4.19, 15.876], [1.592, 4.19, 15.876], [-0.002, 6.8, 15.845], [-0.002, 10.242, 17.453], [1.592, 7.64, 17.441], [-1.597, 7.64, 17.441], [-0.002, 5.048, 17.453], [-0.002, 1.572, 18.99], [-1.597, 4.168, 18.996], [1.592, 4.168, 18.996], [-0.002, 6.766, 18.99], [1.592, 5.903, 18.995], [-0.002, 8.498, 19.001], [-0.002, 3.304, 19.001], [-1.597, 5.903, 18.995], [-0.003, 10.238, 20.567], [1.592, 7.64, 20.551], [-1.597, 7.64, 20.551], [-0.003, 5.045, 20.567], [-0.003, 1.604, 22.104], [-1.597, 4.206, 22.141], [1.592, 4.206, 22.141], [-0.003, 6.798, 22.104]]}}], "notes_on_the_results": {"notes": ["the search could add or remove atoms at the chemical potentials given, as if from a reservoir, and the interface energy includes what that gained; had the two crystals been their only source, with pure elements left over, the same cells would give 2.44 J/m², or less if those elements reacted in turn"]}, "run_times": ["structure search with the learned potential PET-MAD (120 atoms): 684 s on 16 vCPUs (Intel Xeon).", "r²SCAN relaxation in our DFT code (120 atoms): 148 s on 16 vCPUs (AMD EPYC).", "r²SCAN single point in our DFT code (120 atoms): 422 s on 16 vCPUs (AMD EPYC)."]}